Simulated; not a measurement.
{"formula": "MnTe2", "space_group": "Pa-3", "property": "relaxed structure and ground state", "method": {"name": "BLYP", "program": "dft", "in_general": "The crystal is relaxed with density functional theory in a plane-wave PAW code, using BLYP, a GGA functional, with spin. DFT starts from a learned potential's guess (PET-MAD or PET-OMat) where that lies near the starting structure, and from the starting structure too where the guess goes far. A few collinear magnetic orders are tried wherever a moment survives, and the relaxation keeps the starting symmetry unless such an order lowers it. All this is at 0 K, for perfectly ordered crystals, without zero-point energy, spin–orbit coupling, a Hubbard U or long-range dispersion forces.", "caveats": ["The ground state's runs didn't search the filling of the open d or f shell, so a state of lower energy, perhaps with a gap, may have been missed."]}, "structure": {"cell": {"a": 7.078}, "sites": [["Mn", "4a", 0, 0, 0], ["Te", "8c", 0.3833, 0.3833, 0.3833]], "relaxed_in": "BLYP", "starting_structure": "a measured one from the Crystallography Open Database", "before_relaxation": {"space_group": "Pa-3", "cell": {"a": 6.943}, "sites": [["Mn", "4a", 0, 0, 0], ["Te", "8c", 0.386, 0.386, 0.386]]}}, "values": {"volume_Å3_per_atom": 29.54, "density_g_per_cm3": 5.81, "formation_energy_eV_per_atom": -0.095, "band_gap_eV": 0.0, "magnetic_order": "antiferromagnetic", "net_spin_moment_μB_per_formula_unit": 0.0, "largest_atomic_spin_moment_μB": 4.16}, "measured": ["Measured at an unlisted temperature: a = 6.943 Å (Elliott, Journal of the American Chemical Society, 1937; COD 1011352). Cells that old were often given in kX units, and so may be 0.2% too short. The relaxed volume is 6.0% larger. In the measured cell, the relaxed fractional coordinates put every atom within 0.04 Å of its measured place."], "notes_on_the_results": {"notes": ["Relaxed MnTe₂: space group Pa-3, 12 atoms in the primitive cell, 29.54 Å³ per atom, 5.81 g/cm³", "Neighbours: Mn has 6 Te at 2.95 Å [MnTe₆ octahedron, angles 86 to 94°]. Te has 1 Te at 2.86 Å and 3 Mn at 2.95 Å.", "DFT ends in this structure both from the starting structure and from a learned potential's guess.", "Formation energy: −0.095 eV per atom, from α-Mn (space group I-43m, taken as ferrimagnetic, unlike the real metal) and trigonal Te (space group P3_121).", "Magnetism: antiferromagnetic, with no net moment. Spins are opposed in 2/3 of the Mn–Mn pairs at 5.00 Å and in none at 7.08 Å. The spins form alternating (100) layers, 3.5 Å apart. The moments within atomic spheres, whose radii are about 0.4 of each atom's shortest bond and so grow with it, are Mn ±4.16 μB.", "This is the lowest state found from 12 collinear starts. On one structure close to the final one, rougher runs with fewer k-points give the states these energies in meV per Mn, by the share of Mn–Mn pairs that are opposed: this order (2/3 at 5.00 Å and none at 7.08 Å), −145; 2/3 at 5.00 Å and 1/3 at 7.08 Å, −141; half at 5.00 Å and all at 7.08 Å, −110; 1/3 at 5.00 Å and 1/3 at 7.08 Å, −82; parallel, 0. With each relaxed and with the full k-points, this state lies 104 meV per Mn below parallel spins.", "This order strains the crystal by up to 0.6% and shifts atoms by up to 0.02 Å, which is averaged out in the structure above. Before that averaging, Mn has 6 Te (2 at 2.92, 2 at 2.96 and 2 at 2.98 Å).", "Band gap (BLYP): none, as the valence and conduction bands overlap, by at least 0.24 eV. The density of states at the Fermi level, averaged over about 0.1 eV, is 0.21 per eV per atom."]}, "run_times": {"this_calculation": ["BLYP single point, 10 runs (12 atoms, spin-polarised): from 6 s to 33 s (both of those: 5×5×5 k-mesh, light settings) on 4 vCPUs (AMD EPYC), summing to 3.2 min.", "BLYP single point, 10 runs (spin-polarised): from 4 s (12 atoms, 5×5×5 k-mesh, light settings) to 32 s (24 atoms, 64 k-points, light settings) on 16 vCPUs (AMD EPYC), summing to 2.1 min.", "BLYP relaxation, 4 runs (12 atoms, spin-polarised): from 7 s (128 k-points, 4 steps) to 41 s (128 k-points, 8 steps) on 16 vCPUs (AMD EPYC), summing to 87 s.", "BLYP relaxation (12 atoms, 54 k-points, spin-polarised, 6 steps): 53 s on 4 vCPUs (AMD EPYC).", "BLYP single point with band energies, 3 runs (12 atoms, 250 k-points, spin-polarised): from 18 s (bands at 15 k-points) to 40 s (bands at 211 k-points) on 16 vCPUs (AMD EPYC), summing to 79 s.", "Together these used 94 vCPU-minutes."]}}